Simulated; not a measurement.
{"series": "Capture at the (+3/+2) level of B_C in 4H-SiC, alone and with a neighbouring defect", "what_changes": "the neighbour", "about": "These values are gathered from the members' own records, and the series may have further members that aren't given here. A pair of members is compared in the methods that have both. The methods disagree on it if two put it in opposite orders, each by more than any stated margin, and it's otherwise too close to tell if one is within that margin. Signs are counted likewise. A percentage is null where the mean size is within the margin. Agreement between methods doesn't show that they're right.", "quantities": [{"quantity": "the level above the valence band, in eV", "methods_and_checks": ["DFT, in supercells of 120 to 224 sites, with the screened hybrid HSE06, r²SCAN with 1/ε∞ of exact exchange (DD-r²SCAN), the middle-range hybrid HISS and plain r²SCAN. Each has its own band edges and its own curves, along the line between the two charges' minima. A small v is a vacancy. HSE06's levels passed their lab check, missing 55 measured ones, mostly in Si, Ge and GaN, by 0.13 eV on average (10% of the gap), while HISS's and r²SCAN's failed it. HSE06's differences within a host missed by 0.14 eV, nearly their own mean size, its only three in oxides were about 0.4 eV too shallow, and no gate oxide or silicon nitride was checked."], "members": [{"member": "B_C–v_Si", "note": "It lies on the hexagonal site of Si and the quasi-cubic site of C. +2 is never the stable charge. Its own record has further notes. In B_C–v_Si(+3), B has left its site. In B_C–v_Si(+2), B has left its site.", "HSE06": 0.65, "DD-r²SCAN": 0.85, "HISS": 1.1, "r²SCAN": 0.24}, {"member": "B_C–Sc_Si", "note": "It lies on the hexagonal site of C and the hexagonal site of Si. +2 is never the stable charge. Its own record has further notes. It's outside the gap in r²SCAN. The search for starts, in HSE06 or r²SCAN, met a state well under its own lowest B_C–Sc_Si(+3), at this charge or another, in which the host had rearranged further or another defect had formed. That state wasn't taken as a start.", "HSE06": 0.33, "DD-r²SCAN": 0.45, "HISS": 0.66}], "agreement": {"margin": 0.03, "all methods": {"on_each_member's_sign": {"agree": 2, "disagree": 0}, "on_each_pair's_order": {"agree": 1, "disagree": 0}}, "DD-r²SCAN against HSE06": {"on_each_member's_sign": {"agree": 2, "disagree": 0}, "on_each_pair's_order": {"agree": 1, "disagree": 0}, "mean_difference": 0.16, "mean_absolute_difference_as_percent_of_the_mean_size": 32.7, "mean_absolute_difference_in_changes_between_members_as_percent_of_their_mean_size": 25.0}, "HISS against HSE06": {"on_each_member's_sign": {"agree": 2, "disagree": 0}, "on_each_pair's_order": {"agree": 1, "disagree": 0}, "mean_difference": 0.39, "mean_absolute_difference_as_percent_of_the_mean_size": 79.6, "mean_absolute_difference_in_changes_between_members_as_percent_of_their_mean_size": 37.5}}}, {"quantity": "the mean of the two charges' relaxation energies, in eV", "methods_and_checks": ["DFT, in supercells of 120 to 224 sites, with the screened hybrid HSE06, r²SCAN with 1/ε∞ of exact exchange (DD-r²SCAN), the middle-range hybrid HISS and plain r²SCAN. Each has its own band edges and its own curves, along the line between the two charges' minima. A small v is a vacancy. These missed their lab check: 20 in HSE06, mostly in GaN, were too large by 0.17 eV on average (53% of their mean), as an offset and not a factor, though changes within a host were good to 28%."], "members": [{"member": "B_C–v_Si", "note": "It lies on the hexagonal site of Si and the quasi-cubic site of C. +2 is never the stable charge. Its own record has further notes. In B_C–v_Si(+3), B has left its site. In B_C–v_Si(+2), B has left its site. In HISS B_C–v_Si(+2) changes its electronic state on the way to the conduction band, probably as its remaining hole hops to the carrier's atom.", "HSE06": 0.35, "DD-r²SCAN": 0.37, "HISS": 0.45, "r²SCAN": 0.3}, {"member": "B_C–Sc_Si", "note": "It lies on the hexagonal site of C and the hexagonal site of Si. +2 is never the stable charge. Its own record has further notes.", "HSE06": 0.34, "DD-r²SCAN": 0.36, "HISS": 0.4}], "agreement": {"margin": 0.03, "all methods": {"on_each_member's_sign": {"agree": 2, "disagree": 0}, "on_each_pair's_order": {"agree": 0, "disagree": 0, "too_close_to_tell": 1}}, "DD-r²SCAN against HSE06": {"on_each_member's_sign": {"agree": 2, "disagree": 0}, "on_each_pair's_order": {"agree": 0, "disagree": 0, "too_close_to_tell": 1}, "mean_difference": 0.02, "mean_absolute_difference_as_percent_of_the_mean_size": 5.8, "mean_absolute_difference_in_changes_between_members_as_percent_of_their_mean_size": null}, "HISS against HSE06": {"on_each_member's_sign": {"agree": 2, "disagree": 0}, "on_each_pair's_order": {"agree": 0, "disagree": 0, "too_close_to_tell": 1}, "mean_difference": 0.08, "mean_absolute_difference_as_percent_of_the_mean_size": 23.2, "mean_absolute_difference_in_changes_between_members_as_percent_of_their_mean_size": null}}}, {"quantity": "the classical barrier to capturing a hole, in eV, where the level is in the gap and the curves give one under 2.5", "methods_and_checks": ["DFT, in supercells of 120 to 224 sites, with the screened hybrid HSE06, r²SCAN with 1/ε∞ of exact exchange (DD-r²SCAN), the middle-range hybrid HISS and plain r²SCAN. Each has its own band edges and its own curves, along the line between the two charges' minima. A small v is a vacancy. These missed their lab check: half of 16 in HSE06 were 0.12 to 2.3 eV where the measured activation energy is under 0.09, so a high one doesn't show that the real capture is slow."], "members": [{"member": "B_C–v_Si", "note": "It lies on the hexagonal site of Si and the quasi-cubic site of C. +2 is never the stable charge. Its own record has further notes. In B_C–v_Si(+3), B has left its site. In B_C–v_Si(+2), B has left its site.", "HSE06": 0.05, "r²SCAN": 0.0}, {"member": "B_C–Sc_Si", "note": "It lies on the hexagonal site of C and the hexagonal site of Si. +2 is never the stable charge. Its own record has further notes.", "HSE06": 0.0, "DD-r²SCAN": 0.01, "HISS": 0.05}]}]}